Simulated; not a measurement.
{"formula": "ZnMnF6", "space_group": "R-3", "property": "quasiparticle band gap", "method": {"name": "G₀W₀ from r²SCAN, without phonons or spin–orbit coupling, but for the values that name the coupling", "program": "VASP 6.6.1", "known_error": "In our tests on 16 magnetic insulators of 3d metals, G₀W₀ from r²SCAN missed the measured gap, mostly an optical one, by 0.35 eV on average and by 1.1 at worst, and was usually too narrow."}, "notes": ["The d orbitals of Mn are filled as in the ground state, but neither r²SCAN nor G₀W₀ has a U.", "Excitations within a partly filled d shell can absorb light far below this gap.", "VASP gives the quasiparticle levels, in the ground state's magnetic order, and our own scripts extrapolate them in k-points and basis and interpolate them between k-points.", "Coordinates of k are in the reciprocal axes of the conventional cell.", "The remaining notes are on the crystal's structure and ground state.", "r²SCAN+U can choose the wrong magnetic order, or give one to a crystal that really has none."], "values": {"band_gap_eV": 5.48, "gap_type": "direct", "valence_top_at": "zone-boundary point k = (0, 0.5, 1)", "conduction_bottom_at": "zone-boundary point k = (0, 0.5, 1)", "least_direct_gap_eV": 5.48, "numerical_error_eV": 0.1, "band_gap_with_spin_orbit_eV": 5.49, "band_gap_in_r²SCAN_eV": 2.94, "distance_between_the_two_spins'_valence_tops_eV": 0.92, "distance_between_the_two_spins'_conduction_bottoms_eV": 0.48, "quasiparticle_weight_at_valence_top": 0.72, "quasiparticle_weight_at_conduction_bottom": 0.72}, "structure": {"cell": {"a": 4.939, "c": 13.283}, "sites": [["Zn", "3a", 0, 0, 0], ["Mn", "3b", 0, 0, 0.5], ["F", "18f", 0.0207, 0.3823, 0.2457]], "relaxed_in": "r²SCAN+U (U = 1.7 eV on Mn)", "starting_structure": "a calculated one from the Materials Project"}, "ground_state": {"method": "r²SCAN+U", "program": "our DFT code", "energy_above_hull_meV_per_atom": 0, "band_gap_eV": 3.18, "magnetic_order": "ferromagnetic"}, "notes_on_the_results": {"notes": ["Both edges belong to the majority spin.", "The valence top of the majority spin lies 0.92 eV above the other spin's, and the conduction bottom of the majority spin lies 0.48 eV below the other spin's. The two bottoms lie 0.97 eV apart in r²SCAN+U and 0.52 eV apart in r²SCAN.", "By their charge within the atoms' spheres, the states at the top are 45% F p and 43% Mn d, and those at the bottom 64% Mn d and 23% F p. Those at the other spin's bottom are 81% Mn d. In these runs r²SCAN's own gap is 2.94 eV. The electrons' permittivity ε∞, in the RPA on r²SCAN's orbitals, is 2.9 on the finest mesh. The quasiparticles' weights Z are 0.72 at the top and 0.72 at the bottom.", "Convergence: meshes of 8 and 16 k-points, with the screening and the empty bands cut off at 100 eV, put the two edge states 5.70 eV apart. Extrapolating the mesh changes that by 0.00 eV, and extrapolating the basis by −0.21 eV. These steps are numerical, and only their sum is G₀W₀'s gap. The basis's effect was found on a coarse mesh, with cutoffs of up to 400 eV, and carried to these states by a fit on their orbitals. The gap's numerical error is about ±0.10 eV, mostly from the basis. The error of the conduction bottoms' distance is about ±0.11 eV.", "With spin–orbit coupling and the spins along c, the gap is 5.49 eV and the two spins' conduction bottoms lie 0.45 eV apart. The shifts are those of like states in self-consistent r²SCAN+U, at the edges' k-points and others near them in energy. That run has a U of 4 eV, starts from the collinear filling of the d orbitals, and tries no other."]}, "run_times": {"this_property": ["Our DFT code, r²SCAN+U single point with band energies (8 atoms, 8×8×8 k-mesh, bands at 2 k-points, spin-polarised): 11 s on 4 vCPUs (AMD EPYC)."]}}